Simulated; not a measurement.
{"formula": "C7H5NOS", "space_group": "P-1", "property": "Bader charges", "method": {"name": "r²SCAN+rVV10, with Bader's analysis of the density", "program": "our DFT code", "known_error": "In our tests on over 100 crystals, our DFT code's and VASP's mean charges of an element differed by 0.01 e in the median, and by about 0.3 e at most, in perchlorates, where our DFT code's match a calculation with all the electrons."}, "notes": ["Sites are numbered by element in the order of the structure's list, and are given only where an element's atoms differ by 0.05 e or more.", "A Bader charge is not an oxidation state: in a salt it's usually smaller, and in an alloy it also counts how the atoms share the space.", "Our own script averages the atoms' charges, and gives any maximum of the density on a bond between two like atoms of a non-metal or metalloid to those atoms.", "The remaining notes are on the crystal's structure and ground state.", "In a crystal of molecules, the gap in r²SCAN+rVV10 was typically 35 to 45% narrower than by G₀W₀ in our tests."], "values": {"mean_charges_e": {"C": 0.16, "H": 0.17, "O": -1.25, "N": -1.39, "S": 0.64}, "charges_of_unlike_sites_e": {"C1": -0.23, "C2": -0.03, "C3": 0.0, "C4": 0.0, "C5": -0.03, "C6": -0.02, "C7": 1.45, "C8": 1.46, "C9": 0.01, "C10": -0.03, "C11": -0.02, "C12": 0.0, "C13": -0.24, "C14": -0.02, "H1": 0.07, "H2": 0.07, "H3": 0.55, "H4": 0.06, "H5": 0.09, "H6": 0.07, "H7": 0.06, "H8": 0.12, "H9": 0.07, "H10": 0.55}, "mean_basin_volumes_Å3": {"C": 10.0, "H": 5.7, "O": 17.6, "N": 14.1, "S": 23.6}}, "structure": {"cell": {"a": 6.853, "b": 7.898, "c": 11.899, "alpha": 100.39, "beta": 93.13, "gamma": 96.92}, "sites": [["C", "2i", 0.0133, 0.0059, 0.1783], ["C", "2i", 0.0256, 0.7278, 0.0549], ["C", "2i", 0.0729, 0.1298, 0.9093], ["C", "2i", 0.1976, 0.0013, 0.2326], ["C", "2i", 0.2087, 0.7221, 0.1081], ["C", "2i", 0.2078, 0.3204, 0.6959], ["C", "2i", 0.2373, 0.5204, 0.4123], ["C", "2i", 0.2663, 0.1017, 0.9533], ["C", "2i", 0.2749, 0.231, 0.5976], ["C", "2i", 0.293, 0.8582, 0.1966], ["C", "2i", 0.3265, 0.4607, 0.7669], ["C", "2i", 0.423, 0.5645, 0.3644], ["C", "2i", 0.4637, 0.288, 0.5697], ["C", "2i", 0.4902, 0.4786, 0.2639], ["H", "2i", 0.0429, 0.3735, 0.0147], ["H", "2i", 0.0607, 0.2807, 0.7187], ["H", "2i", 0.0976, 0.6355, 0.5551], ["H", "2i", 0.1837, 0.1213, 0.5442], ["H", "2i", 0.2639, 0.1081, 0.2992], ["H", "2i", 0.2899, 0.6139, 0.0816], ["H", "2i", 0.2723, 0.522, 0.8459], ["H", "2i", 0.3979, 0.3691, 0.2105], ["H", "2i", 0.4373, 0.8522, 0.2367], ["H", "2i", 0.4321, 0.8912, 0.9197], ["O", "2i", 0.1119, 0.3909, 0.3772], ["O", "2i", 0.3773, 0.1989, 0.0312], ["N", "2i", 0.219, 0.6429, 0.506], ["N", "2i", 0.3114, 0.9489, 0.8946], ["S", "2i", 0.1369, 0.8324, 0.7948], ["S", "2i", 0.4107, 0.8038, 0.5435]], "relaxed_in": "r²SCAN+rVV10", "starting_structure": "a measured one from the Crystallography Open Database"}, "ground_state": {"method": "r²SCAN+rVV10", "program": "our DFT code", "energy_above_hull_meV_per_atom": 216, "magnetic_order": "none"}, "notes_on_the_results": {"notes": ["The basins leave out 2% of the cell, where the density is under 0.001 electrons per bohr³."]}, "run_times": {"this_property": ["Our DFT code, r²SCAN+rVV10 single point with Bader charges (60 atoms, 72 k-points): 64 s on 16 vCPUs (Intel Xeon)."]}}